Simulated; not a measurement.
{"formula": "InHF", "space_group": "C2/m", "property": "plasma frequency and Fermi velocity", "method": {"name": "r²SCAN+rVV10", "program": "The DFT code and BoltzTraP2 26.3.1", "known_error": "In our tests on 28 metals, its plasma frequencies missed the measured ones by 13% in the median and were mostly too high, most of all in the magnets Fe and FeSn, at 1.7 and 2.6 times the measured."}, "notes": ["BoltzTraP2 interpolated the bands from 3242 irreducible k-points. The sums over the Fermi surface are at 300 K, without spin–orbit coupling. The plasma frequency is Drude's, unscreened. All electrons are taken to have one mean free path λ, which isn't calculated. Correlations that make electrons heavier are left out."], "structure": {"cell": {"a": 9.934, "b": 3.868, "c": 5.391, "beta": 116.35}, "sites": [["In", "4i", 0.1731, 0, 0.6619], ["H", "4g", 0, 0.0966, 0], ["F", "4i", 0.3485, 0, 0.1067]], "relaxed_in": "r²SCAN+rVV10", "starting_structure": "a calculated one from the Alexandria database"}, "values": {"plasma_frequency_eV": 2.15, "rms_fermi_velocity_1e5_m_per_s": 6.56, "resistivity_times_mean_free_path_1e-16_ohm_m2": 78.6, "lowest_plasma_frequency_eV": 1.08, "highest_plasma_frequency_eV": 3.26, "resistivity_times_mean_free_path_along_best_axis_1e-16_ohm_m2": 41.1, "resistivity_times_mean_free_path_along_worst_axis_1e-16_ohm_m2": 200}, "ground_state": {"method": "r²SCAN+rVV10", "program": "dft", "energy_above_hull_meV_per_atom": 79, "magnetic_order": "none"}, "notes_on_the_results": {"notes": ["The plasma frequency is 3.26 eV along a, 1.44 along b and 1.08 normal to the ab plane, with a root mean square of 2.15. On their own k-mesh, these sums have 0.064 states per eV and atom at the Fermi level.", "The resistivity times λ is 41.1 × 10⁻¹⁶ Ω m² along a, 113 along b and 200 normal to the ab plane, with a harmonic mean of 78.6.", "The remaining notes are on the crystal's structure and ground state.", "The crystal's relaxation began in space group P-1 with 6 atoms in the primitive cell, and ended within 0.03 Å of the higher symmetry of space group C2/m."]}, "run_times": {"this_property": ["r²SCAN+rVV10 single point with band energies, 5 runs (6 atoms, 560 k-points): from 5 s (bands at 434 k-points) to 18 s (bands at 3,242 k-points) on 16 vCPUs (Intel Xeon), summing to 52 s.", "BoltzTraP2, band interpolation and Boltzmann transport, 2 runs (6 atoms, 2 bands): 6 s (434 irreducible k-points) and 11 s (1,262 irreducible k-points) on 4 vCPUs (AMD EPYC).", "BoltzTraP2, band interpolation and Boltzmann transport (6 atoms, 2 bands, 3,242 irreducible k-points): 18 s on 32 vCPUs (AMD EPYC).", "Together these used 25 vCPU-minutes."]}}